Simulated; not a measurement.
{"formula": "SrZnF4", "space_group": "I4/mcm", "property": "band gap under pressure", "method": {"name": "r²SCAN, from cells of slightly less and more volume with the shape and atoms relaxed, at 0 K", "program": "dft", "known_error": "In our tests of r²SCAN on nine mostly stiff crystals without moments, the gap's dE/d ln V was on average 1.0 eV from the measured one and its dE/dP 7 meV per GPa, though a soft crystal's error per GPa can be many times that."}, "notes": ["The remaining notes are on the crystal's structure and ground state.", "The gap of a halide in r²SCAN is typically 25 to 35% too narrow, by our tests."], "caution": "Some of these results are doubtful; see the notes after them.", "values": {"gap_slope_with_pressure_meV_per_GPa": 41.5, "gap_slope_with_log_volume_eV": -2.91, "least_direct_gap_slope_with_log_volume_eV": -2.44, "hydrostatic_bulk_modulus_GPa": 70.0}, "structure": {"cell": {"a": 5.607, "c": 10.841}, "sites": [["Sr", "4a", 0, 0, 0.25], ["Zn", "4d", 0, 0.5, 0], ["F", "16l", 0.1802, 0.6802, 0.1223]], "relaxed_in": "r²SCAN", "starting_structure": "a calculated one from the Open Quantum Materials Database"}, "ground_state": {"method": "r²SCAN", "program": "dft", "energy_above_hull_meV_per_atom": 59, "band_gap_eV": 5.15, "magnetic_order": "none"}, "notes_on_the_results": {"notes": ["With 2% less and more volume (steps of 0.02 in ln V), and the shape and atoms relaxed, the pressure changes by +1.46 and −1.34 GPa, which is a bulk modulus of 70.0 GPa. Each 1% of volume changes a by 0.41% and c by 0.17%.", "The r²SCAN gap changes by +59 meV when squeezed and by −57 meV when stretched, so dE/d ln V is −2.91 eV and dE/dP is 41.5 meV per GPa.", "The least direct gap changes by +49 meV when squeezed and by −49 meV when stretched, so its dE/d ln V is −2.44 eV and its dE/dP is 34.8 meV per GPa.", "Its elastic constants didn't settle whether the structure is mechanically stable, and these results are for it with its symmetry kept.", "The remaining notes are on the crystal's structure and ground state.", "Another structure of this formula, one built by analogy with a form of BaZnF₄, in space group Cmc2_1, lies 44 meV per atom below the crystal.", "Another structure of this formula, a measured one (COD 1529059) in space group I4_1/a, lies 42 meV per atom below the crystal."]}, "run_times": {"this_property": ["r²SCAN relaxation in a fixed cell, 5 runs (12 atoms, 245 k-points): from 3 s to 18 s (both of those: 1 step) on 16 vCPUs, summing to 46 s.", "r²SCAN single point with band energies, 3 runs (12 atoms, 75 k-points): from 11 s (bands at 38 k-points) to 12 s (bands at 41 k-points) on 4 vCPUs (Intel Xeon), summing to 34 s.", "Together these used 15 vCPU-minutes."]}}